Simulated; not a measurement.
{"formula": "Ba3PuRe2N8", "space_group": "P-3m1", "property": "electric field gradients and quadrupole couplings", "method": {"name": "r²SCAN", "program": "dft", "known_error": "In our tests on 74 crystals, none a known magnet or with a U, 83 quadrupole couplings lay typically 10% from the measured ones, but small ones can be far off, and in four salts with nearly degenerate d orbitals Fe's Mössbauer splittings were mostly 1.6 to 3 times too large."}, "notes": ["The gradients are for atoms at rest. Vzz is the tensor's principal value of largest size. A coupling is the size of eQVzz/h, for the isotope's tabulated quadrupole moment Q (Stone, IAEA, INDC(NDS)-0833, 2021). A site's number counts its element's sites in the structure's order. The gradients are calculated with harder PAW data than usual, which can change the gradients at elements other than Re by about a tenth.", "Spin–orbit coupling is left out, which can move the gradients at and beside Pu and Re. In our tests it moved some heavy elements' by next to nothing, and Bi's in Bi₂Se₃ by over half.", "The gradients are those of the magnetic state, whose order, uneven filling of the orbitals or slight distortion can give a site a gradient or an asymmetry that the structure's symmetry forbids. Where it makes a site's atoms differ, the largest is given. An NQR line leaves out the hyperfine field of that order, which would split it.", "The remaining notes are on the crystal's structure and ground state.", "A partly filled 5f shell has several states in r²SCAN, and a calculation can end in one that is up to 0.1 eV per atom above the lowest, with another gap and another ranking of the magnetic orders.", "r²SCAN puts the filled 5f levels of plutonium too high and the empty ones too low, so the real gap may be much wider than r²SCAN's.", "r²SCAN can choose the wrong magnetic order, or give one to a crystal that really has none."], "caution": "The crystal's structure or ground state is in some doubt; see the notes after the results.", "structure": {"cell": {"a": 6.078, "c": 7.771}, "sites": [["Ba", "1a", 0, 0, 0], ["Ba", "2d", "1/3", "2/3", 0.3281], ["Pu", "1b", 0, 0, 0.5], ["Re", "2d", "1/3", "2/3", 0.7703], ["N", "2d", "1/3", "2/3", 0.9956], ["N", "6i", 0.1708, 0.8292, 0.6856]], "relaxed_in": "r²SCAN", "starting_structure": "a calculated one from the Alexandria database"}, "values": {"sites": {"Ba1": {"Vzz_1e21_V_per_m2": -15.4, "asymmetry": 0.0, "isotope": "137Ba", "quadrupole_coupling_size_MHz": 88.1, "highest_NQR_line_MHz": 44.1}, "Ba2": {"Vzz_1e21_V_per_m2": -4.31, "asymmetry": 0.01, "isotope": "137Ba", "quadrupole_coupling_size_MHz": 24.6, "highest_NQR_line_MHz": 12.3}, "Pu": {"Vzz_1e21_V_per_m2": null}, "Re": {"Vzz_1e21_V_per_m2": -4.3, "asymmetry": 0.02, "Vzz_axis": "along c (towards a neighbouring N)", "isotope": "187Re", "quadrupole_coupling_size_MHz": 202, "highest_NQR_line_MHz": 60.5}, "N1": {"Vzz_1e21_V_per_m2": -2.98, "asymmetry": 0.02, "isotope": "14N", "quadrupole_coupling_size_MHz": 1.47, "highest_NQR_line_MHz": 1.11}, "N2": {"Vzz_1e21_V_per_m2": 1.29, "asymmetry": 0.39, "isotope": "14N", "quadrupole_coupling_size_MHz": 0.64, "highest_NQR_line_MHz": 0.542}}}, "ground_state": {"method": "r²SCAN", "program": "dft", "energy_above_hull_meV_per_atom": 0, "magnetic_order": "antiferromagnetic", "kind_of_order_is_decided_in_this_method": false}, "notes_on_the_results": {"notes": ["In 10²¹ V/m², Vzz comes out as −48.3 (asymmetry 0.02) at Pu. That isn't given as a value, since the f shell may be partly filled, and this calculation can't be relied on for which of its orbitals are filled.", "By Löwdin's projections, Re's d orbitals hold 5.07 electrons, and dxy + dx²−y² − (dxz + dyz)/2 − dz² is −0.09, with z along the axis of Vzz. These counts move charge from anions to cations, so they compare only between sites with like neighbours, and to about 0.03 electron. A positive imbalance makes Vzz more positive, but uneven p orbitals, which aren't counted, often outweigh it.", "The remaining notes are on the crystal's structure and ground state.", "The ground state's moments on plutonium are the spins alone, without the orbital moments that spin–orbit coupling brings. The real moments on plutonium, and their order, may be quite different, or they may vanish.", "The magnetic order is undecided, since the lowest states are too close to rank with confidence.", "The gap depends on the order: in r²SCAN and on the same k-points, another state, with a net moment of 4.0 μB per formula unit, has a gap that is 0.14 eV narrower."]}, "run_times": {"this_property": ["r²SCAN single point with electric field gradients (28 atoms, 72 k-points, spin-polarised, 800 eV cutoff): 2.7 min on 16 vCPUs (Intel Xeon).", "r²SCAN single point (28 atoms, 72 k-points, spin-polarised): 3.5 min on 16 vCPUs (Intel Xeon).", "Together these used 98 vCPU-minutes."]}}